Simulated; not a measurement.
{"formula": "CsNiS", "space_group": "C2/m", "property": "plasma frequency and Fermi velocity", "method": {"name": "r²SCAN+rVV10", "program": "The DFT code and BoltzTraP2 26.3.1", "known_error": "In our tests on 28 metals, its plasma frequencies missed the measured ones by 13% in the median and were mostly too high, most of all in the magnets Fe and FeSn, at 1.7 and 2.6 times the measured."}, "notes": ["BoltzTraP2 interpolated the bands from 1018 irreducible k-points. The sums over the Fermi surface are at 300 K, without spin–orbit coupling. The plasma frequency is Drude's, unscreened. All electrons are taken to have one mean free path λ, which isn't calculated. Correlations that make electrons heavier are left out."], "caution": "Some of these results are doubtful; see the notes after them.", "structure": {"cell": {"a": 12.991, "b": 3.922, "c": 6.399, "beta": 106.96}, "sites": [["Cs", "4i", 0.0964, 0, 0.3071], ["Ni", "4i", 0.2081, 0, 0.8996], ["S", "4i", 0.3561, 0, 0.188]], "relaxed_in": "r²SCAN+rVV10", "starting_structure": "a calculated one from the Alexandria database"}, "values": {"plasma_frequency_eV": 2.43, "rms_fermi_velocity_1e5_m_per_s": 4.53, "resistivity_times_mean_free_path_1e-16_ohm_m2": 37.9, "lowest_plasma_frequency_eV": 0.17, "highest_plasma_frequency_eV": 4.15, "resistivity_times_mean_free_path_along_best_axis_1e-16_ohm_m2": 13.0, "resistivity_times_mean_free_path_along_worst_axis_1e-16_ohm_m2": null}, "ground_state": {"method": "r²SCAN+rVV10", "program": "dft", "energy_above_hull_meV_per_atom": 46, "magnetic_order": "none"}, "notes_on_the_results": {"notes": ["The plasma frequency is 4.15 eV along b, 0.67 at 25° from [101] and 0.17 at 14° from [10−1], with a root mean square of 2.43. On their own k-mesh, these sums have 0.29 states per eV and atom at the Fermi level.", "The resistivity times λ is 13.0 × 10⁻¹⁶ Ω m² along b, 476 at 25° from [101] and 7700 at 14° from [10−1], with a harmonic mean of 37.9. A product of over 999 isn't given as a value, since it is only rough, and the k-mesh's noise can make it far too low.", "A plasma frequency under 0.2 eV may be mostly the k-mesh's noise.", "Its free electrons move almost only along one direction. Such a metal often opens a gap by a Peierls distortion, which needs a larger cell or less symmetry than the relaxation allows."]}, "run_times": {"this_property": ["r²SCAN+rVV10 single point with band energies, 5 runs (6 atoms, 288 k-points): from 7 s (bands at 152 k-points) to 17 s (bands at 320 k-points) on 16 vCPUs, summing to 55 s.", "BoltzTraP2, band interpolation and Boltzmann transport, 3 runs (6 atoms, 3 bands): from 3 s (152 irreducible k-points) to 7 s (1,018 irreducible k-points) on 4 vCPUs (AMD EPYC), summing to 14 s.", "Together these used 16 vCPU-minutes."]}}